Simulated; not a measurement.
{"material": "amorphous BaO on InAs", "family": "amorphous insulators on silicon, germanium and other cubic channels", "design": {"channel": "InAs", "host": "Ba", "guest": null, "share": 0.2, "nitrogen": 0}, "what": "one periodic stack of amorphous BaO and InAs(001), with two interfaces", "formula": "Ba66In48As40O78", "method": "A stack is periodic, with two abrupt interfaces on InAs(001), and has no native oxide, interlayer, hydrogen or fixed charge. Both of the channel's faces end in In. The insulator has just enough extra anions to take the electrons of the faces' cut bonds. The insulator was melted and quenched between the faces by the learned potential PET-MAD, with every mass set to 25 u, under restraints that keep the channel whole, its back bonds free of anions, the anions apart and the film unpolarised. Then r²SCAN relaxed it for up to about eight steps at one k-point, with the channel's inner planes held, and lined up the two sides by the potentials at their atoms. The insulator's edges are medians over 6 cells of the glass alone, which PET-MAD quenched and r²SCAN relaxed. They are from PBE0 with 1/ε∞ of exact exchange, in one snapshot of PET-MAD's zero-point and 300 K vibrations. The channel's edges are HSE06's at r²SCAN's lattice, with the valence edge raised as spin–orbit coupling raises r²SCAN's. The code is our DFT code, but for the channel's lattice and spin–orbit shift and the glass's ε∞, which are VASP's.", "check_against_measurements": {"summary": "This method failed its check, against internal photoemission from one group on 12 channels and photoemission from seven groups on silicon. Between channels, a change in the insulator's conduction edge over the channel's valence edge was 0.68 eV off (root mean square), where 0.5 was allowed and predicting no change gives 0.70. A change of insulator was 0.69 eV off for electrons, against 0.64, and 0.87 for holes, against 0.92. Without silica, both were about twice as far off as predicting no change. Against internal photoemission, the conduction edges of insulators other than silica lay 0.5 eV too low on silicon, on average, and 0.5 eV too high on germanium. Barriers for holes were 0.7 eV too high on average, and Al₂O₃'s and HfO₂'s on silicon 0.9 to 2.3 eV too high. Nine of the alloy channels weren't compared, SiGe among them. The channel's gap, which the barrier for electrons subtracts, is unchecked, as are the density, the permittivity and the bonds.", "properties": {}}, "caveats": ["The potential feels no long-range field, and it sets where the ions near the interface end up, and so the interface's dipole. Melting eight pairs again in r²SCAN moved their mean barriers by up to 0.7 eV, and the standard errors leave that out.", "A stack has a gap if r²SCAN gives it over 0.3 eV at its one k-point. The others are averaged in, and the mean is unsound if they are the majority.", "By our own rule, a cell is partly crystallised if its cations' strongest Bragg peak is over half a perfect crystal's. Glassy ones have 0.15 to 0.4 of it, and some lie between.", "The hybrid's gaps of these glasses can miss those of real films by about 2 eV either way. Silica's is 9.9 eV against a measured 8.9 (Afanas'ev and Stesmans, 2000)."], "this_stack": {"electron_barrier_ev": 2.517, "hole_barrier_ev": 0.944, "r2scan_gap_at_one_k_point_ev": 0.893}, "mean_of_all_stacks": {"electron_barrier_ev": 2.493, "hole_barrier_ev": 0.967, "percent_with_a_gap": 100.0}, "partly_crystallised": false, "strongest_bragg_peak_of_the_cations": 0.208, "mean_atom_of_the_channel_faces": {"bonds_to_insulator_anions": 2.0, "bonds_to_insulator_cations": 0.0, "bonds_along_the_face": 0.0, "share_with_under_four_bonds": 0.0}, "largest_force_left_ev_angstrom": 0.169, "quench_ps": 13.8, "structure_from_learned_potential": {"lattice_angstrom": [[12.219, 0.0, 0.0], [0.0, 12.219, 0.0], [0.0, 0.0, 41.923]], "sites_fractional": [["In", 0.9791, 0.0027, 0.3656], ["In", 0.2787, 0.2708, 0.3666], ["In", 0.9569, 0.4632, 0.3623], ["In", 0.2982, 0.8059, 0.3673], ["In", 0.5185, 0.0276, 0.3619], ["In", 0.7336, 0.2447, 0.3571], ["In", 0.4832, 0.4994, 0.365], ["In", 0.7723, 0.783, 0.3652], ["As", 0.1245, 0.3726, 0.3315], ["As", 0.3767, 0.1352, 0.3272], ["As", 0.1294, 0.8856, 0.3329], ["As", 0.373, 0.6404, 0.3305], ["As", 0.6181, 0.3899, 0.3271], ["As", 0.8716, 0.1238, 0.3253], ["As", 0.6283, 0.88, 0.3287], ["As", 0.8745, 0.63, 0.3297], ["In", 0.0039, 0.2512, 0.2914], ["In", 0.2507, 0.0032, 0.2918], ["In", 0.0066, 0.7534, 0.2927], ["In", 0.2484, 0.5037, 0.293], ["In", 0.5023, 0.2554, 0.2904], ["In", 0.7492, 0.9985, 0.2898], ["In", 0.5027, 0.7512, 0.2915], ["In", 0.7529, 0.506, 0.2908], ["As", 0.125, 0.125, 0.255], ["As", 0.375, 0.375, 0.255], ["As", 0.125, 0.625, 0.255], ["As", 0.375, 0.875, 0.255], ["As", 0.625, 0.125, 0.255], ["As", 0.875, 0.375, 0.255], ["As", 0.625, 0.625, 0.255], ["As", 0.875, 0.875, 0.255], ["In", 0.0, 0.0, 0.2186], ["In", 0.25, 0.25, 0.2186], ["In", 0.0, 0.5, 0.2186], ["In", 0.25, 0.75, 0.2186], ["In", 0.5, 0.0, 0.2186], ["In", 0.75, 0.25, 0.2186], ["In", 0.5, 0.5, 0.2186], ["In", 0.75, 0.75, 0.2186], ["As", 0.125, 0.375, 0.1822], ["As", 0.375, 0.125, 0.1822], ["As", 0.125, 0.875, 0.1822], ["As", 0.375, 0.625, 0.1822], ["As", 0.625, 0.375, 0.1822], ["As", 0.875, 0.125, 0.1822], ["As", 0.625, 0.875, 0.1822], ["As", 0.875, 0.625, 0.1822], ["In", 0.0, 0.25, 0.1457], ["In", 0.25, 0.0, 0.1457], ["In", 0.0, 0.75, 0.1457], ["In", 0.25, 0.5, 0.1457], ["In", 0.5, 0.25, 0.1457], ["In", 0.75, 0.0, 0.1457], ["In", 0.5, 0.75, 0.1457], ["In", 0.75, 0.5, 0.1457], ["As", 0.125, 0.125, 0.1093], ["As", 0.375, 0.375, 0.1093], ["As", 0.125, 0.625, 0.1093], ["As", 0.375, 0.875, 0.1093], ["As", 0.625, 0.125, 0.1093], ["As", 0.875, 0.375, 0.1093], ["As", 0.625, 0.625, 0.1093], ["As", 0.875, 0.875, 0.1093], ["In", 0.0071, 0.9977, 0.0722], ["In", 0.2517, 0.2484, 0.0707], ["In", 0.9969, 0.502, 0.0736], ["In", 0.2491, 0.7499, 0.073], ["In", 0.5014, 0.9988, 0.0728], ["In", 0.7472, 0.2516, 0.0737], ["In", 0.4991, 0.4924, 0.0723], ["In", 0.7499, 0.7506, 0.0756], ["As", 0.1081, 0.3704, 0.0346], ["As", 0.3866, 0.1181, 0.0308], ["As", 0.1336, 0.8758, 0.034], ["As", 0.3571, 0.6081, 0.0368], ["As", 0.6156, 0.358, 0.0347], ["As", 0.8709, 0.1213, 0.0376], ["As", 0.63, 0.8684, 0.0382], ["As", 0.8661, 0.6275, 0.0388], ["In", 0.947, 0.2769, 0.0014], ["In", 0.3008, 0.9575, 0.9973], ["In", 0.9806, 0.7598, 0.0032], ["In", 0.1909, 0.5259, 0.9999], ["In", 0.552, 0.1882, 0.9941], ["In", 0.7675, 0.9775, 0.0017], ["In", 0.5124, 0.7203, 0.0095], ["In", 0.7299, 0.5089, 0.0053], ["O", 0.9441, 0.5755, 0.5414], ["Ba", 0.8843, 0.5115, 0.658], ["Ba", 0.7996, 0.7258, 0.55], ["Ba", 0.015, 0.7185, 0.7382], ["O", 0.283, 0.0339, 0.6776], ["O", 0.649, 0.7634, 0.888], ["O", 0.9413, 0.3795, 0.7746], ["O", 0.1652, 0.4121, 0.6338], ["Ba", 0.594, 0.6467, 0.6133], ["Ba", 0.3937, 0.7454, 0.5453], ["O", 0.8018, 0.9111, 0.5128], ["O", 0.9863, 0.5183, 0.4082], ["O", 0.7042, 0.5642, 0.6868], ["O", 0.4396, 0.6803, 0.7403], ["Ba", 0.7114, 0.5523, 0.8852], ["Ba", 0.6765, 0.932, 0.8561], ["O", 0.3615, 0.7772, 0.9081], ["O", 0.618, 0.1491, 0.6734], ["O", 0.6065, 0.6061, 0.9826], ["Ba", 0.081, 0.9733, 0.8271], ["O", 0.0958, 0.7749, 0.6344], ["O", 0.6644, 0.0749, 0.9735], ["Ba", 0.7595, 0.267, 0.9379], ["O", 0.193, 0.8208, 0.54], ["Ba", 0.853, 0.0488, 0.5655], ["Ba", 0.795, 0.7663, 0.4625], ["Ba", 0.1917, 0.6624, 0.8402], ["O", 0.4199, 0.0133, 0.7511], ["O", 0.0636, 0.0309, 0.8864], ["Ba", 0.03, 0.0224, 0.9466], ["O", 0.5421, 0.2753, 0.953], ["O", 0.2156, 0.1002, 0.804], ["Ba", 0.0388, 0.2991, 0.4215], ["O", 0.0456, 0.1487, 0.706], ["Ba", 0.7193, 0.7633, 0.7093], ["O", 0.4473, 0.9525, 0.5449], ["Ba", 0.0438, 0.3782, 0.7207], ["O", 0.5663, 0.8129, 0.6642], ["O", 0.352, 0.6279, 0.4864], ["O", 0.0709, 0.6375, 0.9793], ["O", 0.5174, 0.4036, 0.7263], ["Ba", 0.0856, 0.9366, 0.6838], ["O", 0.5172, 0.2201, 0.8341], ["O", 0.6383, 0.1449, 0.4673], ["Ba", 0.2867, 0.9604, 0.8919], ["O", 0.6647, 0.4967, 0.8261], ["Ba", 0.337, 0.4163, 0.5992], ["Ba", 0.5139, 0.7606, 0.4199], ["O", 0.0631, 0.0769, 0.5497], ["Ba", 0.9802, 0.5357, 0.4828], ["O", 0.8994, 0.8342, 0.6971], ["Ba", 0.5905, 0.6702, 0.7869], ["O", 0.0146, 0.087, 0.4061], ["O", 0.8444, 0.4051, 0.9816], ["O", 0.7017, 0.2195, 0.7648], ["O", 0.7637, 0.5463, 0.4713], ["Ba", 0.3175, 0.8031, 0.7746], ["Ba", 0.4637, 0.4673, 0.9507], ["Ba", 0.7939, 0.0913, 0.4298], ["O", 0.8873, 0.8806, 0.3882], ["O", 0.869, 0.4088, 0.9005], ["Ba", 0.8913, 0.172, 0.7556], ["O", 0.5912, 0.7883, 0.4732], ["Ba", 0.4773, 0.2356, 0.4357], ["Ba", 0.0234, 0.9071, 0.5128], ["Ba", 0.1299, 0.946, 0.5955], ["Ba", 0.7305, 0.436, 0.7383], ["Ba", 0.0053, 0.4478, 0.9406], ["Ba", 0.0549, 0.2717, 0.5859], ["Ba", 0.5441, 0.1851, 0.7289], ["Ba", 0.8077, 0.4475, 0.57], ["O", 0.5483, 0.8475, 0.8166], ["O", 0.026, 0.7372, 0.4643], ["O", 0.39, 0.3789, 0.3856], ["Ba", 0.2847, 0.0709, 0.5319], ["O", 0.248, 0.7528, 0.4117], ["O", 0.292, 0.5896, 0.5747], ["O", 0.7797, 0.0037, 0.6202], ["O", 0.0602, 0.5692, 0.6993], ["Ba", 0.8797, 0.8159, 0.6324], ["O", 0.2492, 0.2185, 0.4122], ["Ba", 0.2292, 0.1038, 0.7421], ["O", 0.7989, 0.6342, 0.6098], ["O", 0.7795, 0.646, 0.7615], ["O", 0.7194, 0.7172, 0.407], ["O", 0.7378, 0.1534, 0.8814], ["O", 0.8757, 0.2739, 0.5385], ["O", 0.6054, 0.6308, 0.5523], ["Ba", 0.2555, 0.731, 0.9535], ["Ba", 0.8874, 0.5538, 0.8029], ["Ba", 0.4715, 0.4239, 0.8404], ["O", 0.2628, 0.8506, 0.8377], ["O", 0.5059, 0.4725, 0.6335], ["O", 0.2368, 0.2821, 0.5547], ["Ba", 0.5888, 0.9977, 0.635], ["Ba", 0.5607, 0.5796, 0.4937], ["O", 0.3606, 0.5819, 0.8127], ["Ba", 0.4005, 0.8933, 0.7008], ["O", 0.4075, 0.9254, 0.3872], ["Ba", 0.5558, 0.865, 0.9341], ["O", 0.2549, 0.5057, 0.9555], ["O", 0.0568, 0.1175, 0.6272], ["Ba", 0.1196, 0.2846, 0.806], ["O", 0.9527, 0.8598, 0.5747], ["Ba", 0.6521, 0.3419, 0.6552], ["O", 0.1853, 0.8541, 0.7316], ["Ba", 0.5377, 0.1846, 0.8937], ["O", 0.9727, 0.2283, 0.9545], ["O", 0.0584, 0.6775, 0.8], ["Ba", 0.4611, 0.7277, 0.8603], ["O", 0.4147, 0.8327, 0.983], ["O", 0.2239, 0.9581, 0.9538], ["Ba", 0.9359, 0.1939, 0.875], ["Ba", 0.6004, 0.9673, 0.5041], ["Ba", 0.1866, 0.6076, 0.6565], ["O", 0.2146, 0.319, 0.7551], ["Ba", 0.191, 0.2065, 0.6623], ["O", 0.8439, 0.3401, 0.6972], ["Ba", 0.8727, 0.1645, 0.6587], ["O", 0.8897, 0.241, 0.4602], ["O", 0.1379, 0.3955, 0.4763], ["O", 0.1959, 0.0149, 0.4799], ["Ba", 0.505, 0.5729, 0.6888], ["Ba", 0.7157, 0.2702, 0.8211], ["O", 0.8371, 0.3436, 0.6211], ["O", 0.4486, 0.3855, 0.4732], ["Ba", 0.0981, 0.6686, 0.5728], ["O", 0.631, 0.1377, 0.3851], ["Ba", 0.3205, 0.4963, 0.4364], ["Ba", 0.2073, 0.0246, 0.4218], ["Ba", 0.0437, 0.2203, 0.5034], ["Ba", 0.7351, 0.5095, 0.4138], ["Ba", 0.2318, 0.7846, 0.4751], ["Ba", 0.3541, 0.4781, 0.7566], ["O", 0.8915, 0.8848, 0.9796], ["O", 0.5322, 0.4626, 0.8945], ["O", 0.522, 0.5563, 0.4098], ["O", 0.9531, 0.1514, 0.8161], ["Ba", 0.7393, 0.3041, 0.4927], ["O", 0.8462, 0.3446, 0.3817], ["Ba", 0.0372, 0.7194, 0.4048], ["Ba", 0.4249, 0.0427, 0.8118], ["Ba", 0.291, 0.43, 0.5148], ["O", 0.5006, 0.9874, 0.8877]]}, "structure_after_r2scan": {"lattice_angstrom": [[12.219, 0.0, 0.0], [0.0, 12.219, 0.0], [0.0, 0.0, 41.923]], "sites_fractional": [["In", 0.9838, 0.0005, 0.3644], ["In", 0.2806, 0.2661, 0.3668], ["In", 0.9576, 0.4632, 0.362], ["In", 0.3018, 0.807, 0.3679], ["In", 0.5229, 0.0243, 0.3618], ["In", 0.7362, 0.2419, 0.3571], ["In", 0.4834, 0.497, 0.365], ["In", 0.7714, 0.7802, 0.3662], ["As", 0.1262, 0.3712, 0.3313], ["As", 0.379, 0.1316, 0.327], ["As", 0.1332, 0.8834, 0.3317], ["As", 0.372, 0.6395, 0.3306], ["As", 0.6185, 0.3867, 0.3268], ["As", 0.8737, 0.1229, 0.3245], ["As", 0.6304, 0.8771, 0.3282], ["As", 0.8732, 0.629, 0.3291], ["In", 0.0048, 0.2521, 0.2917], ["In", 0.2515, 0.0031, 0.2919], ["In", 0.0066, 0.7528, 0.2933], ["In", 0.2482, 0.5032, 0.2937], ["In", 0.5019, 0.2546, 0.2907], ["In", 0.7495, 0.9981, 0.29], ["In", 0.5019, 0.7501, 0.292], ["In", 0.752, 0.5046, 0.2913], ["As", 0.125, 0.125, 0.255], ["As", 0.375, 0.375, 0.255], ["As", 0.125, 0.625, 0.255], ["As", 0.375, 0.875, 0.255], ["As", 0.625, 0.125, 0.255], ["As", 0.875, 0.375, 0.255], ["As", 0.625, 0.625, 0.255], ["As", 0.875, 0.875, 0.255], ["In", 0.0, 0.0, 0.2186], ["In", 0.25, 0.25, 0.2186], ["In", 0.0, 0.5, 0.2186], ["In", 0.25, 0.75, 0.2186], ["In", 0.5, 0.0, 0.2186], ["In", 0.75, 0.25, 0.2186], ["In", 0.5, 0.5, 0.2186], ["In", 0.75, 0.75, 0.2186], ["As", 0.125, 0.375, 0.1822], ["As", 0.375, 0.125, 0.1822], ["As", 0.125, 0.875, 0.1822], ["As", 0.375, 0.625, 0.1822], ["As", 0.625, 0.375, 0.1822], ["As", 0.875, 0.125, 0.1822], ["As", 0.625, 0.875, 0.1822], ["As", 0.875, 0.625, 0.1822], ["In", 0.0, 0.25, 0.1457], ["In", 0.25, 0.0, 0.1457], ["In", 0.0, 0.75, 0.1457], ["In", 0.25, 0.5, 0.1457], ["In", 0.5, 0.25, 0.1457], ["In", 0.75, 0.0, 0.1457], ["In", 0.5, 0.75, 0.1457], ["In", 0.75, 0.5, 0.1457], ["As", 0.125, 0.125, 0.1093], ["As", 0.375, 0.375, 0.1093], ["As", 0.125, 0.625, 0.1093], ["As", 0.375, 0.875, 0.1093], ["As", 0.625, 0.125, 0.1093], ["As", 0.875, 0.375, 0.1093], ["As", 0.625, 0.625, 0.1093], ["As", 0.875, 0.875, 0.1093], ["In", 0.0073, 0.9982, 0.0719], ["In", 0.2527, 0.2473, 0.0698], ["In", 0.9993, 0.4995, 0.073], ["In", 0.2495, 0.7499, 0.0726], ["In", 0.5011, 0.999, 0.0722], ["In", 0.7485, 0.2505, 0.0733], ["In", 0.499, 0.4926, 0.0722], ["In", 0.7503, 0.7499, 0.0751], ["As", 0.1095, 0.3692, 0.0334], ["As", 0.3894, 0.1191, 0.03], ["As", 0.135, 0.878, 0.0339], ["As", 0.3585, 0.6078, 0.0367], ["As", 0.6154, 0.358, 0.0353], ["As", 0.8724, 0.1217, 0.0371], ["As", 0.6283, 0.8667, 0.0378], ["As", 0.8666, 0.625, 0.0389], ["In", 0.9432, 0.2805, 0.0001], ["In", 0.3047, 0.9564, 0.9966], ["In", 0.9822, 0.7589, 0.0042], ["In", 0.1937, 0.5266, 0.9989], ["In", 0.5562, 0.1918, 0.9931], ["In", 0.766, 0.9768, 0.0016], ["In", 0.5125, 0.7193, 0.0075], ["In", 0.7282, 0.5086, 0.0049], ["O", 0.9393, 0.5878, 0.5391], ["Ba", 0.8905, 0.4914, 0.6523], ["Ba", 0.7968, 0.7305, 0.5522], ["Ba", 0.0107, 0.718, 0.7454], ["O", 0.2741, 0.0191, 0.682], ["O", 0.6343, 0.7711, 0.8865], ["O", 0.9378, 0.3748, 0.7754], ["O", 0.1254, 0.4448, 0.637], ["Ba", 0.6087, 0.6327, 0.6172], ["Ba", 0.3923, 0.7362, 0.5464], ["O", 0.8053, 0.9092, 0.5112], ["O", 0.9885, 0.5161, 0.4074], ["O", 0.6911, 0.5501, 0.6799], ["O", 0.4643, 0.7221, 0.7346], ["Ba", 0.7009, 0.5624, 0.8841], ["Ba", 0.6707, 0.9377, 0.8542], ["O", 0.3525, 0.7808, 0.9052], ["O", 0.5877, 0.1422, 0.674], ["O", 0.6052, 0.6023, 0.9817], ["Ba", 0.079, 0.9487, 0.8119], ["O", 0.0956, 0.7813, 0.6369], ["O", 0.6664, 0.0773, 0.974], ["Ba", 0.7614, 0.2739, 0.9336], ["O", 0.2007, 0.8204, 0.5422], ["Ba", 0.8568, 0.0494, 0.5641], ["Ba", 0.7979, 0.7535, 0.4659], ["Ba", 0.1794, 0.6609, 0.8398], ["O", 0.4177, 0.0208, 0.752], ["O", 0.0536, 0.0157, 0.8938], ["Ba", 0.0331, 0.0272, 0.9518], ["O", 0.5448, 0.2779, 0.9521], ["O", 0.2175, 0.0995, 0.8082], ["Ba", 0.0426, 0.2966, 0.4211], ["O", 0.0498, 0.1539, 0.7042], ["Ba", 0.7214, 0.7443, 0.7043], ["O", 0.4543, 0.9415, 0.5452], ["Ba", 0.0463, 0.3854, 0.7218], ["O", 0.5896, 0.8173, 0.6571], ["O", 0.3591, 0.6227, 0.4845], ["O", 0.0718, 0.6382, 0.9799], ["O", 0.5017, 0.4154, 0.729], ["Ba", 0.0821, 0.934, 0.6899], ["O", 0.5201, 0.2325, 0.8323], ["O", 0.6414, 0.1352, 0.4655], ["Ba", 0.2632, 0.963, 0.8869], ["O", 0.6661, 0.5066, 0.8249], ["Ba", 0.3113, 0.418, 0.604], ["Ba", 0.5121, 0.7518, 0.4237], ["O", 0.0639, 0.0747, 0.5495], ["Ba", 0.9814, 0.5265, 0.4832], ["O", 0.9094, 0.8052, 0.6963], ["Ba", 0.5908, 0.6784, 0.7825], ["O", 0.0193, 0.082, 0.405], ["O", 0.8416, 0.4074, 0.9811], ["O", 0.6993, 0.2296, 0.7633], ["O", 0.7634, 0.523, 0.4712], ["Ba", 0.3256, 0.8173, 0.772], ["Ba", 0.4623, 0.4678, 0.9476], ["Ba", 0.8015, 0.0765, 0.4306], ["O", 0.8916, 0.878, 0.3858], ["O", 0.862, 0.4259, 0.901], ["Ba", 0.889, 0.1763, 0.7529], ["O", 0.5967, 0.7747, 0.4761], ["Ba", 0.4837, 0.2286, 0.4359], ["Ba", 0.0262, 0.8979, 0.5148], ["Ba", 0.129, 0.9442, 0.5974], ["Ba", 0.727, 0.4337, 0.7357], ["Ba", 0.0024, 0.4558, 0.9399], ["Ba", 0.0529, 0.2663, 0.5831], ["Ba", 0.5308, 0.1988, 0.7313], ["Ba", 0.802, 0.4516, 0.5668], ["O", 0.5458, 0.8544, 0.8133], ["O", 0.0272, 0.7301, 0.4643], ["O", 0.3904, 0.3759, 0.3846], ["Ba", 0.2862, 0.0572, 0.534], ["O", 0.2473, 0.7647, 0.4122], ["O", 0.2791, 0.5672, 0.5667], ["O", 0.7891, 0.0104, 0.6195], ["O", 0.1454, 0.5763, 0.7187], ["Ba", 0.8818, 0.8155, 0.6328], ["O", 0.2511, 0.214, 0.412], ["Ba", 0.2251, 0.1018, 0.7448], ["O", 0.8154, 0.6281, 0.6092], ["O", 0.7806, 0.6365, 0.7581], ["O", 0.7222, 0.7194, 0.4087], ["O", 0.7341, 0.1513, 0.8795], ["O", 0.8864, 0.2738, 0.5365], ["O", 0.6232, 0.5989, 0.5546], ["Ba", 0.2482, 0.7347, 0.9505], ["Ba", 0.8733, 0.5484, 0.8043], ["Ba", 0.4733, 0.4338, 0.8344], ["O", 0.2572, 0.8433, 0.8342], ["O", 0.4829, 0.4703, 0.6359], ["O", 0.2439, 0.2762, 0.5585], ["Ba", 0.5958, 0.0007, 0.6301], ["Ba", 0.5649, 0.5641, 0.4959], ["O", 0.3493, 0.5944, 0.8084], ["Ba", 0.4452, 0.918, 0.6986], ["O", 0.4155, 0.9213, 0.3871], ["Ba", 0.5303, 0.8757, 0.9289], ["O", 0.2536, 0.5101, 0.9541], ["O", 0.0617, 0.1216, 0.627], ["Ba", 0.1115, 0.2772, 0.808], ["O", 0.9546, 0.857, 0.5747], ["Ba", 0.6353, 0.3369, 0.6542], ["O", 0.1366, 0.8958, 0.751], ["Ba", 0.5317, 0.1947, 0.8913], ["O", 0.9713, 0.2362, 0.9534], ["O", 0.025, 0.6958, 0.8081], ["Ba", 0.4483, 0.7392, 0.8548], ["O", 0.4115, 0.8279, 0.9819], ["O", 0.2305, 0.9612, 0.9532], ["Ba", 0.9373, 0.1612, 0.8721], ["Ba", 0.6027, 0.9613, 0.5035], ["Ba", 0.1852, 0.6205, 0.6622], ["O", 0.2034, 0.318, 0.7586], ["Ba", 0.1968, 0.1952, 0.6636], ["O", 0.849, 0.3394, 0.6966], ["Ba", 0.8793, 0.1698, 0.657], ["O", 0.896, 0.2285, 0.4585], ["O", 0.1405, 0.3889, 0.4752], ["O", 0.195, 0.0081, 0.4808], ["Ba", 0.4915, 0.5688, 0.6907], ["Ba", 0.7196, 0.2722, 0.8204], ["O", 0.8182, 0.3407, 0.619], ["O", 0.4558, 0.3775, 0.4734], ["Ba", 0.0921, 0.6627, 0.5751], ["O", 0.6347, 0.1342, 0.3842], ["Ba", 0.3219, 0.483, 0.4387], ["Ba", 0.2101, 0.0181, 0.4228], ["Ba", 0.0514, 0.207, 0.5008], ["Ba", 0.7372, 0.5064, 0.4137], ["Ba", 0.2311, 0.7759, 0.4766], ["Ba", 0.316, 0.4931, 0.7536], ["O", 0.8921, 0.8834, 0.9812], ["O", 0.5279, 0.4538, 0.8917], ["O", 0.5276, 0.5517, 0.4089], ["O", 0.9487, 0.1346, 0.8132], ["Ba", 0.7468, 0.2965, 0.4915], ["O", 0.8471, 0.3448, 0.3804], ["Ba", 0.0384, 0.7186, 0.4056], ["Ba", 0.4261, 0.052, 0.8133], ["Ba", 0.2925, 0.4238, 0.5175], ["O", 0.4833, 0.9979, 0.881]]}, "definitions": "The barrier for holes is the channel's valence edge less the insulator's, and that for electrons is the insulator's conduction edge less the channel's. By our own rule, the glass's valence edge passes over one filled level for every 20 anions, which in oxides usually puts it 0.2 to 0.7 eV under the highest, and with nitrogen can put it further. Its conduction edge passes over up to as many empty levels that are spread over fewer than ten atoms.", "run_times": ["r²SCAN and HSE06 on the channel's crystal in our DFT code (8 atoms): 52 s on 16 vCPUs (AMD EPYC).", "melt, quench and vibrations of the glass with PET-MAD, 6 runs (88 atoms): 935 to 1,506 s each on 4 vCPUs (AMD EPYC).", "r²SCAN relaxation of the glass in our DFT code, 6 runs (88 atoms): 201 to 2,735 s each on 16 vCPUs (AMD EPYC, Intel Xeon).", "levels of the glass in our DFT code, once with HSE06 and twice with dielectric-dependent PBE0, 6 runs (88 atoms): 299 to 526 s each on 16 vCPUs (AMD EPYC, Intel Xeon).", "melt and quench of the insulator on the channel with PET-MAD, 10 runs (232 atoms): 557 to 1,295 s each on 16 vCPUs (AMD EPYC, Intel Xeon).", "r²SCAN relaxation of the stack in our DFT code, 10 runs (232 atoms): 447 to 1,431 s each on 16 vCPUs (AMD EPYC, Intel Xeon)."]}